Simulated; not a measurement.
{"subject": "Segregation of P in place of Al to the coincidence interface of RuAl(110) with Ta-terminated WC-type TaN(0001)", "series": ["Guests in place of Al at the coincidence interface of RuAl(110) with Ta-terminated WC-type TaN(0001), in which the guest changes", "P in place of Al at the interfaces of RuAl (CsCl type), in which the other material or the faces that meet changes"], "method": "Plane-wave PAW r²SCAN, at a cutoff of 510 eV, with no spin–orbit coupling, zero-point energy or entropy. The periodic cell has 284 sites and one guest for every 1.51 nm² of the interface, 10.3 Å from its images. Its size is fixed, and its second interface, whose atoms are held, is 13.0 Å away across the RuAl. The learned potential PET-MAD proposed forms at the interface from 56 starts. r²SCAN relaxed 8 of those forms, mostly the likeliest to be lowest. The perfect crystal, in a cell of 128 sites, was searched likewise. Throughout, the perfect crystal included, the guest replaces one Al atom. It may prefer another sort of site, which isn't compared here. A guest beside a vacancy wasn't tried, and a large one may lie lower there. Nor was it tried on the sites of the TaN or inside that, where it may lie lower. Relaxations ran to 0.015 eV/Å, looser than the program's default, on 3 k-points with a Gaussian smearing of 0.25 eV. Each energy is a single point on 18 k-points, at a smearing of 0.15 eV, with a search for lower electronic states, extrapolated to no smearing. In those the program solves a few k-points and interpolates to the rest, which isn't its default, and the search's trials take a coarser mesh. The other cells' meshes are about as dense. The other methods are such single points on r²SCAN's lowest structures, scaled to their own volume of RuAl: PBEsol (480 eV, lengths × 0.9975) and RPBE (480 eV, lengths × 1.0131). Neighbours are an element's atoms up to 1.25 times as far as its nearest. A segregation energy is a form's energy less that of the guest's lowest form in the perfect crystal, so a negative one means that the interface binds it. Whether the guest would dissolve or precipitate isn't tested.", "known_errors": "In our tests on 6 cases at interfaces, twice the area moved the lowest segregation energy by 0.04 eV on average (8% of the mean size, and at most 0.11 eV), and the change in the work of separation by 0.07 eV on average (8% of the mean size, and at most 0.18 eV). Harder searches on other potentials found a form over 0.05 eV lower, in the bulk or at the interface, in none of 20 random cases, and on the faces in 4 of 20. None of those tests had a compound wire or SiO2. ", "lab_check": "Too few measurements could be compared to pass or fail our segregation energies at interfaces. Against the only one, a loosely measured enthalpy at Al's interface with Al₂O₃, r²SCAN bound the guest too weakly, by 57% of the measured size.", "clean_interface": {"method": "r²SCAN", "surface_cells_of_wire_and_partner": [6, 10], "angle_between_their_shortest_lattice_vectors_deg": 24.7, "wire_strain_percent": 0, "partner_principal_strains_percent": [1.6, -0.5], "wire_thickness_A": 13.0, "partner_thickness_A": 11.1, "wire_atoms_in_a_full_layer": 24, "wire_atoms_added_at_the_interface": 0, "wires_outer_layers": [{"atoms": 24, "spacing_from_the_partners_first_layer_A": 2.37}], "pairs_across_the_interface": {"Al-N": {"shortest_A": 3.94}, "Al-Ta": {"shortest_A": 2.65, "within_3.49_A": {"pairs_per_nm2": 17.2, "mean_A": 2.93}}, "Ru-N": {"shortest_A": 3.7}, "Ru-Ta": {"shortest_A": 2.45, "within_3.79_A": {"pairs_per_nm2": 31.8, "mean_A": 3.04}}}, "work_of_separation_J_m2": 5.07, "work_of_parting_one_layer_within_the_wire_J_m2": 4.23, "found_by": "learned potentials' searches over translations and the number of the wire's formula units, with the lowest forms relaxed in r²SCAN. The orientation and termination were chosen, and the interface was kept sharp."}, "in_the_perfect_crystal": [{"form": "in place of Al", "r²SCAN": {"site_without_the_guest": {"neighbours": "8 Ru at a mean 2.58 Å and 6 Al at a mean 2.98 Å", "Voronoi_volume_A3": 13.3}, "guest_to_neighbours_A": {"Ru": [2.48, 2.48, 2.48, 2.48, 2.48, 2.48, 2.48, 2.48], "Al": [3.07, 3.07, 3.07, 3.07, 3.07, 3.07]}, "guest_Voronoi_volume_A3": 12.3, "largest_move_of_the_host_A": 0.1, "guest_Bader_charge_e": -0.27}}], "at_the_interface": [{"form": "in place of Al, 1.5 Å from the plane", "such_places_per_nm2": 1.32, "r²SCAN": {"site_without_the_guest": {"neighbours": "6 Ru at a mean 2.55 Å, 1 Ta at a mean 2.65 Å and 4 Al at a mean 2.87 Å", "Voronoi_volume_A3": 13.7}, "guest_to_neighbours_A": {"Ru": [2.26, 2.29, 2.46, 2.47, 2.57, 2.71], "Ta": [2.51], "Al": [2.84, 2.89, 3.0, 3.04]}, "guest_Voronoi_volume_A3": 12.7, "largest_move_of_the_host_A": 0.16, "guest_Bader_charge_e": -0.51, "segregation_energy_eV": -0.65}}, {"form": "in place of Al, 1.5 Å from the plane", "such_places_per_nm2": 1.32, "r²SCAN": {"site_without_the_guest": {"neighbours": "6 Ru at a mean 2.54 Å, 1 Ta at a mean 2.66 Å and 4 Al at a mean 2.87 Å", "Voronoi_volume_A3": 13.8}, "guest_to_neighbours_A": {"Ru": [2.27, 2.29, 2.47, 2.51, 2.55, 2.55], "Ta": [2.55], "Al": [2.84, 2.87, 3.01, 3.04]}, "guest_Voronoi_volume_A3": 12.7, "largest_move_of_the_host_A": 0.16, "guest_Bader_charge_e": -0.51, "segregation_energy_eV": -0.52}}, {"form": "in place of Al, 1.3 Å from the plane (the roomiest site)", "such_places_per_nm2": 1.32, "r²SCAN": {"site_without_the_guest": {"neighbours": "6 Ru at a mean 2.59 Å, 4 Ta at a mean 3.21 Å and 4 Al at a mean 2.99 Å", "Voronoi_volume_A3": 14.7}, "guest_to_neighbours_A": {"Ru": [2.35, 2.36, 2.47, 2.49, 2.53, 2.61], "Ta": [2.88, 2.91], "Al": [2.89, 2.9, 3.17, 3.23]}, "guest_Voronoi_volume_A3": 13.5, "largest_move_of_the_host_A": 0.14, "guest_Bader_charge_e": -0.48, "segregation_energy_eV": 0.29}}, {"form": "in place of Al, 3.4 Å from the plane", "such_places_per_nm2": 1.32, "r²SCAN": {"site_without_the_guest": {"neighbours": "8 Ru at a mean 2.61 Å and 6 Al at a mean 2.98 Å", "Voronoi_volume_A3": 13.5}, "guest_to_neighbours_A": {"Ru": [2.35, 2.36, 2.46, 2.47, 2.47, 2.48, 2.7], "Al": [2.91, 2.92, 2.98, 3.06, 3.1, 3.35]}, "guest_Voronoi_volume_A3": 12.7, "largest_move_of_the_host_A": 0.16, "guest_Bader_charge_e": -0.28, "segregation_energy_eV": 0.32}}, {"form": "in place of Al, 1.3 Å from the plane", "such_places_per_nm2": 1.32, "r²SCAN": {"site_without_the_guest": {"neighbours": "6 Ru at a mean 2.58 Å, 3 Ta at a mean 3.07 Å and 4 Al at a mean 2.96 Å", "Voronoi_volume_A3": 14.5}, "guest_to_neighbours_A": {"Ru": [2.37, 2.38, 2.43, 2.48, 2.48, 2.56], "Ta": [2.9, 2.93, 3.56], "Al": [2.96, 2.97, 3.01, 3.05]}, "guest_Voronoi_volume_A3": 13.5, "largest_move_of_the_host_A": 0.17, "guest_Bader_charge_e": -0.39, "segregation_energy_eV": 0.35}}, {"form": "in place of Al, 3.4 Å from the plane", "such_places_per_nm2": 1.32, "r²SCAN": {"site_without_the_guest": {"neighbours": "8 Ru at a mean 2.61 Å and 6 Al at a mean 2.97 Å", "Voronoi_volume_A3": 13.5}, "guest_to_neighbours_A": {"Ru": [2.37, 2.38, 2.46, 2.47, 2.47, 2.51, 2.65], "Al": [2.93, 2.95, 2.95, 3.06, 3.08, 3.29]}, "guest_Voronoi_volume_A3": 12.6, "largest_move_of_the_host_A": 0.16, "guest_Bader_charge_e": -0.29, "segregation_energy_eV": 0.36}}, {"form": "in place of Al, 3.3 Å from the plane (the tightest site)", "such_places_per_nm2": 1.32, "r²SCAN": {"site_without_the_guest": {"neighbours": "8 Ru at a mean 2.62 Å and 6 Al at a mean 2.96 Å", "Voronoi_volume_A3": 13.5}, "guest_to_neighbours_A": {"Ru": [2.41, 2.42, 2.43, 2.46, 2.46, 2.49, 2.77, 2.81], "Al": [2.93, 2.95, 3.02, 3.04, 3.06, 3.14]}, "guest_Voronoi_volume_A3": 12.7, "largest_move_of_the_host_A": 0.14, "guest_Bader_charge_e": -0.3, "segregation_energy_eV": 0.45}}], "lowest_form": {"segregation_energy_eV": {"r²SCAN": -0.65, "PBEsol": -0.57, "RPBE": -0.62}, "agreement": "The methods agree on the sign. In r²SCAN, PBEsol and RPBE the interface binds the guest. They span 0.08 eV, or 12% of the largest."}, "cohesion": {"method": "The cell is parted between its two materials by 13 Å of vacuum, with a dipole correction, and relaxed. The change in the work of separation is the guest's energy on the faces less that in its lowest form at the interface (Rice and Wang's measure), so a positive one strengthens it and a negative one embrittles it. This is ideal brittle parting, with no plasticity, and it matters only as far as the guest gathers there. r²SCAN relaxed 3 of the potential's forms on the faces. The two materials stay joined at the cell's second interface.", "lab_check": "This sort missed its lab check, of the sign of a guest's effect on adhesion. With the guest in the lowest form that counted on either face, r²SCAN (in some cases r²SCAN+rVV10) had the right sign in 12 of 13 cases where it lowers a measured adhesion, and in 6 of 11 where it raises one (3 of 11 before we found values on oxides' faces unsound, and stopped counting them). With the guest kept on the wire's face those were 9 of 13 and 9 of 11. Most of the measurements are loose, and a bare face can be far more reactive than a real one.", "doubts": ["Some of these results are doubtful; see the notes after them."], "with_the_guest_on_the_face_of_the_wire": {"form": "in place of Al, 0.2 Å beneath the outermost plane of the face of RuAl", "r²SCAN": {"site_without_the_guest": {"neighbours": "6 Ru at a mean 2.57 Å and 4 Al at a mean 2.96 Å"}, "guest_to_neighbours_A": {"Ru": [2.39, 2.39, 2.42, 2.42, 2.44, 2.44], "Al": [2.89, 2.89, 3.11, 3.12]}, "largest_move_of_the_host_A": 0.18, "guest_Bader_charge_e": -0.33, "change_in_work_function_eV": -0.03, "segregation_energy_eV": -0.71}, "change_in_work_of_separation_eV_per_guest": {"r²SCAN": -0.06, "PBEsol": -0.01, "RPBE": -0.07}, "at_this_coverage": {"r²SCAN": {"J_m2": -0.01, "percent_of_the_clean_work": -0.1}}, "agreement": "In r²SCAN and RPBE it lowers the work of separation of the interface. In PBEsol the value is within 0.05 eV of zero. They span 0.06 eV, or 86% of the largest."}, "with_the_guest_on_the_face_of_the_other_material": {"form": "1.8 Å beyond the outermost plane of the face of TaN, with one Al site left empty on the other face", "r²SCAN": {"site_without_the_guest": {"neighbours": "6 Ru at a mean 2.57 Å and 4 Al at a mean 2.96 Å"}, "guest_to_neighbours_A": {"Ta": [2.48, 2.49, 2.5], "N": [3.23]}, "largest_move_of_the_host_A": 0.23, "guest_Bader_charge_e": -1.08, "change_in_work_function_eV": 0.09, "segregation_energy_eV": 0.7}, "change_in_work_of_separation_eV_per_guest": {"r²SCAN": 1.35, "PBEsol": 1.9, "RPBE": 1.25}, "at_this_coverage": {"r²SCAN": {"J_m2": 0.14, "percent_of_the_clean_work": 2.8}}, "agreement": "The methods agree on the sign. In r²SCAN, PBEsol and RPBE it raises the work of this parting, which isn't the easiest. They span 0.65 eV, or 34% of the largest."}, "notes_on_the_results": {"doubts": ["In r²SCAN, on the faces, the cell without the guest is magnetic, which may be an artefact.", "In r²SCAN, on the faces, the final single point has forces of up to 0.26 eV/Å, so the form may lie somewhat lower.", "The clean RuAl parts more easily within itself, so this isn't where the joint would break, and its own atoms may also gain by staying on the other face."]}}, "structure": {"about": "The lowest form at the interface, relaxed in r²SCAN, in Å, from the guest outwards. The interface is normal to z.", "cell": [[5.965, 8.436, 0.0], [-11.931, 8.436, 0.0], [0.605, -0.431, 24.019]], "atoms": "P 0.00 0.00 0.00; Ru -1.42 0.00 -1.76; Ru 1.50 -0.04 -1.73; Ru 1.41 1.95 0.47; Ru 1.23 -2.11 0.38; Ta -0.22 -0.13 2.50; Ru -1.42 2.10 0.45; Ru -1.56 -2.16 0.47; Al 0.06 2.12 -1.89; Al 0.00 -2.16 -1.92; Al -2.99 0.01 0.25; Al 3.03 -0.18 0.29; Ta 2.49 1.14 2.70; Ta 0.05 2.77 2.67; Ta 2.17 -1.84 2.67; Al 0.07 -0.01 -3.96; Al -2.88 2.15 -1.84; Al -2.92 -2.13 -1.85; Ta -2.70 1.51 2.65; Al 2.98 2.09 -1.88; Al 3.04 -2.11 -1.78; Ta -0.51 -3.08 2.70; Al 0.08 4.21 0.22; Ta -2.94 -1.46 2.65; N 0.72 1.24 4.10; Al -0.04 -4.37 0.26; N 0.43 -1.70 4.10; N -1.98 -0.03 4.08; Ru -1.42 2.10 -3.96; Ru -1.43 -2.10 -3.97; Ru 1.56 -2.09 -3.93; Ru -4.34 0.01 -1.89; Ru 4.26 2.04 0.40; Ru 1.56 2.09 -3.97; Ru 1.54 -4.20 -1.77; Ru -1.36 4.23 -1.89; Ru -4.30 2.17 0.46; Ru 4.51 0.01 -1.78; Ru -1.43 -4.26 -1.85; Ru 1.51 4.22 -1.90; Ru -4.42 -2.08 0.45; Al -2.90 0.00 -4.02; Al 3.05 0.00 -3.96; Ru 4.64 -2.10 0.51; Al -2.85 4.27 0.00; Al 2.98 4.20 -0.01; Al 3.06 -4.15 0.23; N 3.10 -0.44 4.18; N -1.70 2.89 4.11; Ta 4.75 -0.57 2.69; Ta -0.30 -0.17 5.51; Ta 2.72 4.07 2.62; N -2.26 -2.97 4.12; Ta -2.42 4.42 2.62; Ta 1.76 -4.78 2.68; Al 0.07 -4.21 -3.97; Al 0.07 4.21 -4.04; Al -5.86 0.06 0.00; N 3.42 2.51 4.13; N 0.99 4.18 4.11; Ta -5.40 0.21 2.62; Al 6.06 0.05 0.22; N 2.78 -3.42 4.17; Ta 2.39 1.09 5.55; Ta -0.01 2.78 5.54; Ta 2.08 -1.86 5.56; N -4.41 1.62 4.12; N 0.11 -4.66 4.18; Ru -1.41 -0.01 -6.10; Ru -4.38 2.13 -3.94; Ta 5.15 2.39 2.68; Ru -4.40 -2.11 -3.96; Ru 1.57 0.01 -6.10; Ta 0.28 5.73 2.65; Ta 4.44 -3.63 2.68; Ta -2.70 1.50 5.54; Ru 4.56 -2.08 -3.90; Ru 4.54 2.11 -3.94; N -4.68 -1.33 4.11; Ru -4.39 4.27 -1.86; Ta -0.60 -3.12 5.55; Al 0.07 2.11 -6.08; Ru 4.57 -4.17 -1.79; Al 0.08 -2.10 -6.09; Ta -2.99 -1.44 5.53; Al -5.82 2.15 -1.86; Al -5.87 -2.06 -1.84; Al 3.05 -4.18 -3.92; Al -2.90 4.24 -3.97; Al -2.91 -4.22 -4.00; Ru -1.32 6.37 0.46; Ru 1.63 -6.31 0.51; Al 0.06 -6.34 -1.78; Ta -5.17 3.08 2.68; Al 6.06 -2.05 -1.77; Al -2.91 2.10 -6.06; Al -2.91 -2.11 -6.08; Al 3.06 -2.08 -6.02; Al -5.88 0.03 -3.97; N 0.69 1.23 6.97; Al 3.06 2.12 -6.09; N 5.76 0.80 4.17; N 5.40 -2.18 4.16; Al 3.08 -6.26 -1.76; N 0.39 -1.72 6.98; Al 6.04 0.03 -3.92; Al -2.84 6.36 -1.86; Al -5.74 4.39 0.24; N -1.99 -0.03 6.97; N -1.43 5.84 4.12; Ta 4.76 -0.61 5.58; Ta 2.69 4.05 5.53; N -4.12 4.56 4.13; Ru -7.13 2.26 0.39; Ta -2.41 4.44 5.53; Ru -4.42 0.00 -6.09; Ru 1.57 -4.19 -6.07; Ru -1.44 4.22 -6.09; Ru -1.41 -4.21 -6.11; Ru 1.57 -6.29 -3.90; Ru 1.57 4.21 -6.11; Ta 1.78 -4.83 5.57; Ru 4.55 0.03 -6.07; Ru -1.39 6.35 -3.94; Ru -7.38 0.05 -1.86; N 3.07 -0.47 7.00; Ru -4.14 6.47 0.39; Ta -5.40 0.22 5.53; N -1.70 2.91 6.98; Ru 7.56 0.05 -1.80; Ta 7.03 -2.36 2.68; Ta 5.07 2.35 5.57; Ta 7.42 0.60 2.68; N -2.29 -2.99 6.97; Ta 0.28 5.72 5.54; Ta 4.45 -3.59 5.57; N 2.42 -6.40 4.16; Ta -2.18 7.30 2.68; N 3.37 2.50 6.99; Ta 4.04 -6.58 2.69; Ta -5.10 3.16 5.56; N 0.99 4.19 6.98; N -7.10 0.34 4.13; Al 0.07 -0.02 -8.25; Al -5.89 4.25 -3.95; N 2.76 -3.43 7.01; N 5.11 -5.17 4.16; N -4.39 1.63 6.99; Ta -0.30 -0.17 8.41; N 0.08 -4.69 7.00; N -4.69 -1.31 6.98; Ru -1.42 2.07 -8.19; Ru -4.40 4.24 -6.07; Ru 1.60 -2.07 -8.21; Ru -7.39 2.15 -3.90; Ru -1.44 -2.11 -8.24; Ru 4.56 -4.18 -6.04; Ru 1.54 2.11 -8.24; Ru -4.40 6.36 -3.91; Al -5.90 2.13 -5.99; Al -2.97 -0.02 -8.16; Al 0.08 -6.30 -6.02; Al -5.89 -2.11 -6.06; Al -8.74 0.18 0.24; Al 6.05 -2.08 -6.01; Al 3.08 0.05 -8.23; Ta 2.38 1.09 8.42; Ta 0.00 2.79 8.41; Ta 2.07 -1.88 8.44; Ta -2.69 1.51 8.44; Ta -0.61 -3.13 8.42; Ta -2.98 -1.43 8.41; N 5.75 0.78 7.01; N 5.44 -2.18 7.02; N 8.09 -0.95 4.15; Al 0.01 4.20 -8.16; Al -2.91 6.35 -5.99; N -1.41 5.85 6.99; Al 0.10 -4.16 -8.23; Al 3.07 -6.30 -6.01; Ta 7.43 0.63 5.57; N -4.10 4.57 7.01; Ta 7.12 -2.33 5.57; Ta -2.12 7.38 5.56; Ru -4.46 2.12 -8.14; Ta 4.14 -6.55 5.57; Ru -4.40 -2.15 -8.19; Ru -7.38 0.02 -6.06; Ru 4.56 -2.06 -8.14; Ru 4.58 2.15 -8.21; Al -2.93 4.19 -8.19; Ru 7.54 0.04 -6.04; Al 3.12 -4.18 -8.14; Ta 4.74 -0.63 8.45; Al -8.87 0.03 -3.96; Ta 2.68 4.05 8.41; Al -2.91 -4.24 -8.25; N 2.46 -6.40 7.02; Ta -2.40 4.45 8.44; Ta 1.76 -4.85 8.45; N 0.71 1.26 9.80; N -7.08 0.36 7.00; N 0.39 -1.72 9.83; Ta -5.38 0.24 8.44; N -1.96 -0.02 9.85; Al -5.91 -0.03 -8.19; N 5.14 -5.14 7.01; Ta 5.05 2.33 8.44; Al 6.11 0.04 -8.13; Ta 4.44 -3.59 8.46; Ta 0.29 5.73 8.44; N 3.02 -0.48 9.85; Ta -5.09 3.17 8.45; Ru 1.57 -6.27 -8.14; N -1.67 2.93 9.85; Ru -1.48 6.34 -8.14; Al 0.10 -2.08 -10.23; Al -0.04 1.93 -10.30; N -2.28 -2.96 9.80; Ru -1.69 -0.10 -10.44; Ru 1.64 0.01 -10.53; Al -2.99 2.08 -10.03; N 3.37 2.50 9.83; N 1.03 4.20 9.85; N 8.12 -0.92 7.01; N 2.72 -3.47 9.86; Al 3.09 2.13 -10.23; Al 3.20 -1.94 -10.25; N 0.03 -4.70 9.85; N -4.38 1.64 9.87; Al -5.88 4.27 -8.17; N -4.65 -1.28 9.85; Al -3.02 -2.28 -10.30; Ru -7.33 2.13 -8.12; Ru -4.35 6.35 -8.12; Ta 7.42 0.63 8.46; Ru 1.29 4.12 -10.44; Ta -0.23 -0.12 11.30; Ta 7.13 -2.32 8.47; Ru 1.82 -4.09 -10.39; Ru -1.54 4.15 -10.50; N 5.70 0.75 9.86; Ta -2.11 7.39 8.45; Ru -1.34 -4.21 -10.53; Ru -4.53 -0.07 -10.50; Ru 4.81 0.13 -10.39; Ta 4.15 -6.54 8.47; N 5.42 -2.19 9.89; N -1.39 5.86 9.87; Ta 2.35 1.13 11.31; N -4.09 4.57 9.88; Ta 0.08 2.83 11.28; Ta 2.05 -1.93 11.33; Ta -2.90 -1.38 11.28; Ta -0.63 -3.08 11.31; Ta -2.65 1.53 11.35; Al 0.00 6.29 -10.03; Al 6.08 -2.05 -10.01; Al 0.21 -6.16 -10.25; Al -5.89 2.12 -10.25; N 2.44 -6.41 9.89; Al -8.86 0.05 -8.17; Ru -4.41 4.26 -10.48; N -7.07 0.35 9.88; Ru 4.65 -4.17 -10.48; Al 3.10 -6.27 -10.01; Ta 4.64 -0.67 11.33; N 5.13 -5.14 9.88; Ta 2.75 4.10 11.30; Ta -2.34 4.44 11.33; Al -2.91 6.34 -10.25; Ta 1.65 -4.89 11.33; Ta -5.33 0.22 11.33; Ta 5.03 2.29 11.33; Ta 4.38 -3.67 11.33; Ta 0.33 5.75 11.35; N 8.12 -0.92 9.88; Ru -7.39 0.04 -10.48; Ta -5.08 3.19 11.34; Ru 7.63 0.05 -10.48; Ta 7.37 0.55 11.33; Ta 7.13 -2.33 11.38; Ta -2.10 7.41 11.34; Ta 4.15 -6.55 11.38"}, "run_times": ["relaxations with the learned potential PET-MAD, which propose the guest's sites, 3 runs (128 to 284 atoms): 54 to 593 s each on 16 vCPUs (AMD EPYC).", "r²SCAN relaxation, 2 runs (128 atoms): 93 to 128 s each on 8 vCPUs (AMD EPYC).", "r²SCAN single point, with a search for lower electronic states, in the DFT code, 3 runs (128 to 284 atoms): 37 to 447 s each on one H200.", "r²SCAN single point, with a search for lower electronic states, in the DFT code (128 atoms): 420 s on 16 vCPUs (Intel Xeon).", "PBEsol stresses of the perfect crystal, for its lattice, in the DFT code (2 atoms): 5 s on 16 vCPUs (AMD EPYC).", "PBEsol single point, with a search for lower electronic states, in the DFT code (128 atoms): 77 s on 16 vCPUs (AMD EPYC).", "PBEsol single point, with a search for lower electronic states, in the DFT code, 3 runs (128 to 284 atoms): 22 to 65 s each on one H200.", "RPBE stresses of the perfect crystal, for its lattice, in the DFT code (2 atoms): 5 s on 16 vCPUs (AMD EPYC).", "RPBE single point, with a search for lower electronic states, in the DFT code (128 atoms): 121 s on 16 vCPUs (AMD EPYC).", "RPBE single point, with a search for lower electronic states, in the DFT code, 4 runs (128 to 284 atoms): 24 to 287 s each on one H100.", "r²SCAN relaxation, 2 runs (284 atoms): 19 to 44 s each on one H200.", "r²SCAN relaxation, 9 runs (284 atoms): 558 to 3,260 s each on 16 vCPUs (AMD EPYC, AMD EPYC 9755, Intel Xeon).", "r²SCAN single point, with a search for lower electronic states, in the DFT code, 7 runs (284 atoms): 1,399 to 6,812 s each on 32 vCPUs (AMD EPYC, Intel Xeon).", "PBEsol single point, with a search for lower electronic states, in the DFT code, 3 runs (284 atoms): 49 to 105 s each on one H100.", "RPBE single point, with a search for lower electronic states, in the DFT code, 2 runs (284 atoms): 50 to 96 s each on one H200.", "r²SCAN relaxation, 4 runs (284 atoms): 33 to 55 s each on one H100.", "r²SCAN single point, with a search for lower electronic states, in the DFT code, 2 runs (284 atoms): 204 to 371 s each on one H100."]}